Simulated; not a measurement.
{"property": "hyperfine couplings of a paramagnetic defect, as ESR and ENDOR would see them", "host": "wurtzite GaN", "formula": "GaN", "defect": "an interstitial N", "symbol": "N_i", "charge": 2, "spin_S": "1/2", "method": "Every coupling is calculated by DFT, and not measured, in the plane-wave PAW program VASP 6.6.1 (a patched build), with the tensors as in Szász, Hornos, Marsman and Gali (Phys. Rev. B 88, 075202). Each is under its method's name: the screened hybrid HSE06; DD-PBE0, an unscreened hybrid with a share of 1/ε∞ = 0.184 of exact exchange (with ε∞ from r²SCAN in our DFT code); the meta-GGA r²SCAN; or the GGA PBEsol. With less exact exchange a trapped carrier tends to spread further. The cell has 156 sites, on r²SCAN's lattice from our DFT code, with the Γ point alone, a cutoff of 405 eV and the PAW files Ga_d_GW and N. The starting structure and the spin came from an earlier search over sites, shapes and spins, in r²SCAN and HSE06 in our DFT code. HSE06 relaxed it at that spin, aiming at forces under 0.05 eV/Å. Each method was then made self-consistent at that one structure and spin, from HSE06's orbitals. To show the one k-point's error, which is probably smaller in the hybrids, PBEsol was also run on a 2×2×2 Monkhorst–Pack mesh. The contact term includes VASP's perturbative term for the core's polarisation at N, which VASP finds with a GGA's potential in every method. It leaves out the frozen core's polarisation at Ga. The calculation is scalar-relativistic, with no spin–orbit coupling, and so has no g shift and no orbital term. It has no vibrations either. Nuclear spins, moments and abundances are from EasySpin's table, after Stone (IAEA INDC(NDS)-0658 and 0650).", "lab_check": "For nuclei other than transition-metal guests' own, the method passed its check against 73 measured couplings of 45 centres: HSE06's median error in a coupling's size was 7%, with 65 within 30%. DD-PBE0's was 7%, r²SCAN's 10% and PBEsol's 19%. HSE06's median error in 16 measured quadrupole couplings' sizes was 8%, and 58 of 71 centres had the point group of their source's model. Signs weren't checked, and many of the measured values were read from abstracts or from others' tables. Another 8 measured centres have no finished calculation.", "known_error": "In tests in HSE06 on a few centres, the largest coupling of the atom with the most spin changed by up to 7% in a cell twice as large (5 centres, in SiC, AlN, Si₃N₄ and HfO₂), by up to 3% with a higher cutoff and finer grids (9 centres), and by under 1% when relaxed further (10). In the first two of those tests, weaker couplings changed by up to 11% and 6%. All of those were at the Γ point. For five more centres in smaller cells of InGaZnO₄, In₂O₃ and ZnO, three of them at a mean-value point, the higher cutoff and finer grids changed none by over 4%. In narrower gaps the spin reaches further, and the errors are larger: for Se⁺ in Si, in PBEsol, 512 sites on a mesh changed the nearest Si's coupling by about 20%, and a weaker one by over a factor of two. Each PAW file was tested on a few small radicals or free ions, against all-electron X2C in PySCF in the same functional, with the coupling's operator by our own code. Each isotope below has VASP's error in a for the worst test with s-like spin, and for the worst with pure p or d spin, whose a comes from polarisation alone, where there was such a test. Those errors are percentages of the all-electron HSE06 value, and a positive one lies on the side away from zero. With p or d spin, much of r²SCAN's and PBEsol's difference from HSE06 in a is this error in the core's treatment, so b and the atoms' spins compare the functionals more fairly. The field gradients weren't tested in that way. Quadrupole couplings of B, Zn, Ga, Ge and In may be somewhat off. Searching 61 defects again, with three times the random moves, found a lower state at 7 of their 183 stable charges (4%).", "definitions": "Couplings are for H = S·A·I, with the state's whole spin S, and include the sign of the isotope's magnetic moment. The isotropic part a is the contact term. The axial part b is half of the dipolar principal value of largest size, so an axial tensor has a + 2b along its axis and a − b across it. At g = 2, 28.0 MHz splits a line by 1 mT. Vzz is the electric field gradient's principal value of largest size, and η is |Vxx − Vyy|/|Vzz|. In the methods other than HSE06, b and Vzz are from the principal values whose axes lie nearest to HSE06's. An atom's spin is the net spin, in electrons, of all the space that is nearer to it than to any other atom, so a vacancy's is shared among its neighbours. The parts by angular momentum are those within its PAW sphere, which misses much of a diffuse orbital and can take in some of a neighbour's. Places are in Å from the defect's middle. They and the axes are in the Cartesian frame of the primitive cell below. A small v is a vacancy.", "structure_in_HSE06": {"in_words": "One N lies 0.61 Å from a 4-fold site of N, with 1 N at 1.18 Å and 2 Ga at 2.12 to 2.17 Å. Of the host's other atoms, these have drawn apart: Ga–N from 1.95 to 2.85 Å and Ga–N from 1.95 to 2.81 Å.", "atoms_as_element_x_y_z_spin": ["N 0.41 -0.27 -0.33 0.56", "N -0.41 0.27 0.33 0.25", "Ga 2.00 -1.10 0.79 0.00", "Ga 0.06 -0.01 -2.46 0.00", "Ga -1.92 -1.04 0.81 0.03"]}, "spin_on_all_atoms_by_element": {"HSE06": {"Ga": 0.08, "N": 0.92}, "DD-PBE0": {"Ga": 0.09, "N": 0.92}, "r²SCAN": {"Ga": 0.09, "N": 0.91}, "PBEsol": {"Ga": 0.11, "N": 0.89}, "PBEsol on the mesh": {"Ga": 0.11, "N": 0.89}}, "isotopes": {"¹⁴N": {"I": "1", "γ/2π_MHz/T": 3.078, "Q_barn": 0.02044, "natural_abundance_percent": 99.632, "tests_on_radicals": {"with s-like spin": {"all_electron_a_in_HSE06_MHz": 127, "VASP's_error_percent": {"HSE06": 2, "r²SCAN": 13, "PBEsol": 5}}, "with pure p spin": {"all_electron_a_in_HSE06_MHz": 26.2, "VASP's_error_percent": {"HSE06": 6, "r²SCAN": 67, "PBEsol": 22}}, "VASP's_error_in_b_in_HSE06_percent": 3}}, "⁶⁹Ga": {"I": "3/2", "γ/2π_MHz/T": 10.248, "Q_barn": 0.171, "natural_abundance_percent": 60.108, "tests_on_radicals": {"with s-like spin": {"all_electron_a_in_HSE06_MHz": 1783, "VASP's_error_percent": {"HSE06": -1, "r²SCAN": -3, "PBEsol": 0}}, "with pure p spin": {"all_electron_a_in_HSE06_MHz": -310, "VASP's_error_percent": {"HSE06": 22, "r²SCAN": 31, "PBEsol": 5}}, "VASP's_error_in_b_in_HSE06_percent": -2}}}, "about_the_shells": "No symmetry was imposed on the runs. The approximate point group has those of the crystal's operations that keep the nearby atoms within 0.07 Å (0.2 Å in a flexible network, if its bonds match), and the main spins and their couplings within 15%, in HSE06 or on a mesh if one was run. Spins and tensors are averaged over it, since the supercell and its k-point often have less symmetry than the defect. Where they split like nuclei by more than that, the group found is too low. A shell is the nuclei of one element that lie about as far from the defect's middle and whose principal values match within about 5% of the largest, by symmetry or by chance. Its values are their mean, and its place, neighbours and axis are those of one of them. Only the defect's own atoms, those with the most spin and the most strongly coupled are given, and none that lies nearly as close to the defect's image in the next cell. The values are for one frozen structure, whose spin can be gathered on fewer atoms than ESR finds. A real centre that hops or tunnels between like distortions shows their average, and one on another of the host's sites may differ.", "approximate_point_group": "C1", "shells": [{"nucleus": "¹⁴N", "count": 1, "role": "the defect's own and the one with the most spin in HSE06", "place_Å": "0.41 -0.27 -0.33", "neighbours": "1 N at 1.18 Å and 2 Ga at 2.12 to 2.17 Å", "spin_on_each_atom": {"HSE06": 0.565, "DD-PBE0": 0.552, "r²SCAN": 0.548, "PBEsol": 0.506, "PBEsol on the mesh": 0.508}, "spin_in_its_sphere_in_HSE06": {"s": 0.013, "p": 0.383}, "isotropic_a_MHz": {"HSE06": 18.4, "DD-PBE0": 15.5, "r²SCAN": 30.2, "PBEsol": 9.47, "PBEsol on the mesh": 9.47}, "core's_part_of_a_in_HSE06_MHz": -32.0, "axial_b_MHz": {"HSE06": 31.7, "DD-PBE0": 30.9, "r²SCAN": 31.1, "PBEsol": 27.3, "PBEsol on the mesh": 27.4}, "principal_values_in_HSE06_MHz": [81.7, -14.4, -12.2], "axis_of_b_in_HSE06": "0.60 0.80 0.11", "quadrupole_coupling_eQVzz/h_MHz": {"HSE06": 4.66, "DD-PBE0": 4.61, "r²SCAN": 4.45, "PBEsol": 4.32, "PBEsol on the mesh": 4.31}, "η_in_HSE06": 0.09}, {"nucleus": "¹⁴N", "count": 1, "role": "the defect's own", "place_Å": "-0.41 0.27 0.33", "from_the_nearest_atom_with_the_most_spin_Å": 1.18, "neighbours": "1 N at 1.18 Å and 2 Ga at 2.05 Å", "spin_on_each_atom": {"HSE06": 0.251, "DD-PBE0": 0.253, "r²SCAN": 0.253, "PBEsol": 0.256, "PBEsol on the mesh": 0.253}, "spin_in_its_sphere_in_HSE06": {"s": 0.003, "p": 0.16}, "isotropic_a_MHz": {"HSE06": -0.12, "DD-PBE0": -0.58, "r²SCAN": 7.38, "PBEsol": -0.41, "PBEsol on the mesh": -0.53}, "core's_part_of_a_in_HSE06_MHz": -14.1, "axial_b_MHz": {"HSE06": 16.3, "DD-PBE0": 16.0, "r²SCAN": 15.8, "PBEsol": 14.6, "PBEsol on the mesh": 14.5}, "principal_values_in_HSE06_MHz": [32.4, -18.1, -14.7], "axis_of_b_in_HSE06": "0.65 0.72 0.22", "quadrupole_coupling_eQVzz/h_MHz": {"HSE06": 5.03, "DD-PBE0": 4.78, "r²SCAN": 4.43, "PBEsol": 3.87, "PBEsol on the mesh": 3.89}, "η_in_HSE06": 0.03}, {"nucleus": "⁶⁹Ga", "count": 1, "place_Å": "0.00 2.21 0.83", "from_the_nearest_atom_with_the_most_spin_Å": 2.77, "neighbours": "4 N at 1.89 to 2.05 Å", "spin_on_each_atom": {"HSE06": 0.033, "DD-PBE0": 0.034, "r²SCAN": 0.035, "PBEsol": 0.038, "PBEsol on the mesh": 0.038}, "spin_in_its_sphere_in_HSE06": {"s": 0.005, "p": 0.029, "d": 0.009}, "isotropic_a_MHz": {"HSE06": 66.7, "DD-PBE0": 72.3, "r²SCAN": 96.7, "PBEsol": 110, "PBEsol on the mesh": 117}, "axial_b_MHz": {"HSE06": 21.2, "DD-PBE0": 21.8, "r²SCAN": 22.2, "PBEsol": 22.9, "PBEsol on the mesh": 23.0}, "principal_values_in_HSE06_MHz": [109, 45.6, 45.3], "axis_of_b_in_HSE06": "0.05 0.94 0.32", "quadrupole_coupling_eQVzz/h_MHz": {"HSE06": 69.0, "DD-PBE0": 68.1, "r²SCAN": 65.6, "PBEsol": 64.1, "PBEsol on the mesh": 63.9}, "η_in_HSE06": 0.05}, {"nucleus": "⁶⁹Ga", "count": 1, "place_Å": "-1.92 -1.04 0.81", "from_the_nearest_atom_with_the_most_spin_Å": 2.7, "neighbours": "4 N at 1.88 to 2.05 Å", "spin_on_each_atom": {"HSE06": 0.031, "DD-PBE0": 0.032, "r²SCAN": 0.033, "PBEsol": 0.036, "PBEsol on the mesh": 0.036}, "spin_in_its_sphere_in_HSE06": {"s": 0.004, "p": 0.027, "d": 0.009}, "isotropic_a_MHz": {"HSE06": 62.4, "DD-PBE0": 67.2, "r²SCAN": 90.1, "PBEsol": 100, "PBEsol on the mesh": 105}, "axial_b_MHz": {"HSE06": 20.0, "DD-PBE0": 20.6, "r²SCAN": 20.9, "PBEsol": 21.8, "PBEsol on the mesh": 21.9}, "principal_values_in_HSE06_MHz": [102, 42.5, 42.2], "axis_of_b_in_HSE06": "0.80 0.52 -0.31", "quadrupole_coupling_eQVzz/h_MHz": {"HSE06": 70.5, "DD-PBE0": 69.7, "r²SCAN": 67.2, "PBEsol": 65.7, "PBEsol on the mesh": 65.5}, "η_in_HSE06": 0.11}, {"nucleus": "⁶⁹Ga", "count": 1, "place_Å": "4.90 -0.90 0.67", "from_the_nearest_atom_with_the_most_spin_Å": 4.64, "neighbours": "4 N at 1.91 to 1.96 Å", "spin_on_each_atom": {"HSE06": 0.002, "DD-PBE0": 0.003, "r²SCAN": 0.003, "PBEsol": 0.004, "PBEsol on the mesh": 0.004}, "spin_in_its_sphere_in_HSE06": {"s": 0.001, "p": 0.002}, "isotropic_a_MHz": {"HSE06": 9.94, "DD-PBE0": 11.1, "r²SCAN": 13.7, "PBEsol": 17.5, "PBEsol on the mesh": 16.1}, "axial_b_MHz": {"HSE06": 1.38, "DD-PBE0": 1.46, "r²SCAN": 1.6, "PBEsol": 1.81, "PBEsol on the mesh": 1.85}, "principal_values_in_HSE06_MHz": [12.7, 8.62, 8.51], "axis_of_b_in_HSE06": "0.79 -0.50 0.35", "quadrupole_coupling_eQVzz/h_MHz": {"HSE06": -12.2, "DD-PBE0": -12.1, "r²SCAN": -11.8, "PBEsol": -11.5, "PBEsol on the mesh": -11.6}, "η_in_HSE06": 0.78}, {"nucleus": "⁶⁹Ga", "count": 1, "place_Å": "-4.84 -0.90 0.67", "from_the_nearest_atom_with_the_most_spin_Å": 5.38, "neighbours": "4 N at 1.92 to 1.95 Å", "spin_on_each_atom": {"HSE06": 0.002, "DD-PBE0": 0.003, "r²SCAN": 0.003, "PBEsol": 0.004, "PBEsol on the mesh": 0.004}, "spin_in_its_sphere_in_HSE06": {"p": 0.001, "d": 0.001}, "isotropic_a_MHz": {"HSE06": 8.45, "DD-PBE0": 9.52, "r²SCAN": 10.9, "PBEsol": 15.0, "PBEsol on the mesh": 15.5}, "axial_b_MHz": {"HSE06": 1.2, "DD-PBE0": 1.31, "r²SCAN": 1.44, "PBEsol": 1.76, "PBEsol on the mesh": 1.72}, "principal_values_in_HSE06_MHz": [10.9, 7.4, 7.08], "axis_of_b_in_HSE06": "0.72 0.56 -0.41", "quadrupole_coupling_eQVzz/h_MHz": {"HSE06": -10.4, "DD-PBE0": -10.3, "r²SCAN": -10.1, "PBEsol": -9.92, "PBEsol on the mesh": -9.93}, "η_in_HSE06": 0.65}, {"nucleus": "⁶⁹Ga", "count": 1, "place_Å": "2.00 -1.10 0.79", "from_the_nearest_atom_with_the_most_spin_Å": 2.12, "neighbours": "4 N at 1.87 to 2.12 Å", "spin_on_each_atom": {"HSE06": 0.002, "DD-PBE0": 0.002, "r²SCAN": 0.002, "PBEsol": 0.005, "PBEsol on the mesh": 0.005}, "spin_in_its_sphere_in_HSE06": {"s": -0.001, "p": -0.001, "d": 0.002}, "isotropic_a_MHz": {"HSE06": -7.99, "DD-PBE0": -6.26, "r²SCAN": -2.28, "PBEsol": 2.75, "PBEsol on the mesh": 2.84}, "axial_b_MHz": {"HSE06": 2.02, "DD-PBE0": 2.17, "r²SCAN": 2.0, "PBEsol": 2.98, "PBEsol on the mesh": 2.75}, "principal_values_in_HSE06_MHz": [-10.2, -9.87, -3.95], "axis_of_b_in_HSE06": "0.89 -0.29 0.34", "quadrupole_coupling_eQVzz/h_MHz": {"HSE06": 90.4, "DD-PBE0": 89.4, "r²SCAN": 86.5, "PBEsol": 84.2, "PBEsol on the mesh": 84.4}, "η_in_HSE06": 0.1}, {"nucleus": "¹⁴N", "count": 1, "place_Å": "-3.25 0.04 0.02", "from_the_nearest_atom_with_the_most_spin_Å": 3.69, "neighbours": "4 Ga at 1.88 to 1.96 Å", "spin_on_each_atom": {"HSE06": 0.025, "DD-PBE0": 0.026, "r²SCAN": 0.028, "PBEsol": 0.031, "PBEsol on the mesh": 0.031}, "spin_in_its_sphere_in_HSE06": {"s": 0.002, "p": 0.017}, "isotropic_a_MHz": {"HSE06": 5.29, "DD-PBE0": 5.38, "r²SCAN": 6.55, "PBEsol": 6.11, "PBEsol on the mesh": 6.16}, "core's_part_of_a_in_HSE06_MHz": -1.26, "axial_b_MHz": {"HSE06": 1.41, "DD-PBE0": 1.46, "r²SCAN": 1.56, "PBEsol": 1.64, "PBEsol on the mesh": 1.63}, "principal_values_in_HSE06_MHz": [8.11, 3.89, 3.88], "axis_of_b_in_HSE06": "1.00 -0.02 0.10", "quadrupole_coupling_eQVzz/h_MHz": {"HSE06": 0.59, "DD-PBE0": 0.59, "r²SCAN": 0.58, "PBEsol": 0.55, "PBEsol on the mesh": 0.55}, "η_in_HSE06": 0.66}], "agreement_between_methods": {"about": "Each is against HSE06. The overlap is 1 − Σ|s − s′|/Σ(|s| + |s′|) over all atoms, and is 1 where their spins are the same. The counts and the mean are over the shells above that have a principal value of 5 MHz or more in HSE06, and the mean is of the changes' sizes, in the principal value whose axis lies nearest to that of HSE06's largest.", "DD-PBE0": {"overlap_of_the_atoms'_spins": 0.99, "shells_with_the_same_sign_of_a": "8 of 8", "same_strongest_shell": true, "mean_change_in_the_largest_principal_value_percent": 8}, "r²SCAN": {"overlap_of_the_atoms'_spins": 0.98, "shells_with_the_same_sign_of_a": "7 of 8", "same_strongest_shell": true, "mean_change_in_the_largest_principal_value_percent": 28}, "PBEsol": {"overlap_of_the_atoms'_spins": 0.94, "shells_with_the_same_sign_of_a": "7 of 8", "same_strongest_shell": true, "mean_change_in_the_largest_principal_value_percent": 46}}, "host_crystal": {"space_group": "P6_3mc", "primitive_cell_Å": ["3.1839 0.0000 0.0000", "-1.5920 2.7574 0.0000", "0.0000 0.0000 5.1846"], "supercell_matrix": [[3, -1, 1], [-2, -3, 2], [1, -2, -2]], "nearest_image_Å": 12.6}, "run_times": ["a rough start in PBEsol or PBEsol+U, an HSE06 relaxation, and the couplings in HSE06 and then in the three other methods, and in PBEsol on a mesh, in VASP (157 atoms): 15,290 s on 32 vCPUs (Intel Xeon)."]}